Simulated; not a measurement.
{"kind": "a ferroelectric domain wall's energy and its barrier to moving", "material": "HfO₂", "phase": "the polar orthorhombic phase (Pca2₁), with its long axis a, its polar and spacer layers of oxygen stacked along b, and its polar axis c. Its non-polar parent is taken as the cubic fluorite", "condition": "a bulk crystal strained across its polar axis, by +1.5% along a and 0% along b, with c relaxed, as in a film", "wall": "180° wall on (100), with the tetragonal pattern kept and the polar layers in register", "domains": "B is A under the operation (−a,b,−c) about a cation's site of the cubic fluorite. The tetragonal pattern is the oxygen columns' alternating shift along a.", "route": "As the wall moves, each oxygen stays within its own tetrahedron of cations.", "method": "Plane-wave PAW DFT at 0 K, with no applied field and no zero-point energy, in our DFT code, whose builds are named with the runs below. The main method is r²SCAN+rVV10, on whose forces the structures were relaxed. The periodic cell has 120 sites and two walls, and is 53 Å long. Its first two vectors are the single domain's, and its third was free, under that domain's own stress, so that the energies are enthalpies. The two domains were joined at a plane and relaxed, from 1 start. The learned potential PET-MAD then relaxed 15 shaken or shifted copies of one wall, and found no other low form that passed our tests. The step is a climbing elastic band of 9 images, on which one wall moves by 2.65 Å to its next like place, everywhere at once. PET-MAD relaxed 6 starting paths, and DFT 1 of them, with steps that the potential proposed. For those starts and steps, a rough term for long-range electric fields was added to the potential. All that was done again in r²SCAN and PBEsol, each from its own relaxed crystal. The values in LDA and HSE06 are single points on the main method's structures, stretched to each one's own lattice, which tend to agree better than separate relaxations would. Our DFT code's energies are on a 4×4×1 k-mesh through Γ, where the relaxations had it shifted, at a cutoff of 540 eV (510 in HSE06). Its search for lower electronic states was on for each of those points, which were closed shells, without spin. A real wall moves far more easily, by small nuclei and with the help of heat.", "numerical_checks": "In a few early wurtzites and PbTiO₃, VASP's wall energies and barriers on the same structures lay within 3% of these. In 19 walls a search three times as wide changed no energy by over 0.1%, and lowered no barrier by over 3.4 mJ/m² (7%). In short cells of 17 wurtzites and PbTiO₃ the RPA's wall energies lay 3 to 14% over r²SCAN's, and its barriers within 9%. In AgI, CuI and CuBr its energies were 25 to 290% higher, and its barriers up to 41%. In nine fluorites its energies lay within 3%, but for the Pbca wall's, which were about 10 mJ/m² (35 to 71%) lower, and its barriers were up to 54% higher. In longer cells GaN's values moved by under 1%, and the energy and barrier of PbTiO₃'s 90° wall by 1.5 and 11%.", "series": ["The 180° wall on (100), with the tetragonal pattern kept and the polar layers in register, moving so that each oxygen stays within its own tetrahedron of cations, in bulk HfO₂ that is strained across its polar axis, changing the strain along a"], "lab_check": "No measured wall energy, barrier or binding energy was found for HfO₂ or ZrO₂, so these values are unchecked. Of the first twelve 180° walls calculated in Hf₀.₅Zr₀.₅O₂, the main method's lowest is the one that is locally Pbca, which is the one that has been imaged (PMC8814215). That is a weak test, since earlier calculations agree. A preprint's line scans find more La at two of HfO₂'s walls than in the domains (arXiv:2603.15041), and our mark, set beforehand, was that La paired with a vacancy binds by over 0.05 eV at more than half of the walls. It does so at four of the six that were calculated, one of them by only 0.07 eV, and the other two give no binding, since the vacancy hops. That too is weak, as it tests only a sign, and our rule for telling a hop was settled after those runs.", "wall_energy_mJ_per_m2": {"r²SCAN+rVV10": 273.0, "r²SCAN": 241.4, "PBEsol": 238.2, "LDA": 271.3, "HSE06": 215.1}, "barrier_to_one_step_mJ_per_m2": {"r²SCAN+rVV10": 122.1, "r²SCAN": 121.9, "PBEsol": 126.6, "LDA": 133.5, "HSE06": 126.5}, "agreement": "The methods agree on the sign of the wall's energy, and span 21% of the largest value. The methods agree on the sign of the barrier, and span 9% of the largest value.", "frame": "The wall lies in the xy plane, with the domain A above it and B below, and a step moves it upwards, so that B grows. From the non-polar parent, A's cations are shifted against its anions towards +x, and B's towards −x, and at a 90° wall both towards +z as well. A row is a line of atoms along x.", "in_r²SCAN+rVV10": {"single_domain": {"lattice_Å": {"a": 5.31, "b": 5.018, "c": 5.023}, "tensile_stress_GPa": {"a": 5.3, "b": 1.7, "c": 0.0}, "change_of_polarisation_as_the_wall_passes_by_Berry_phases_µC_per_cm2": 102.2}, "expansion_across_the_wall_pm": 4, "offset_of_A's_cation_lattice_from_B's_along_x_and_y_pm": [39, 33], "rows_across_the_wall": {"columns": "element, height above the wall (Å), shift along x (Å) from the middle of its four cations in the cubic parent", "rows": ["O -8.0 0.555", "O -8.0 -0.003", "O -5.3 0.538", "O -5.3 -0.006", "O -2.6 0.452", "O -2.6 -0.004", "O 0.0 0.000", "O 0.0 0.000", "O 2.7 -0.452", "O 2.7 0.004", "O 5.3 -0.538", "O 5.3 0.007", "O 8.0 -0.555", "O 8.0 0.003"]}, "bonds_and_charges": {"about": "An ion's neighbours are the counter-ions within 1.27 times the mean of its three shortest bonds.", "in_a_domain": {"O": {"least_and_most_Bader_charge": [-1.37, -1.36]}, "Hf": {"ions_by_number_of_neighbours": {"7": 4}, "shortest_mean_longest_bond_Å": [2.03, 2.151, 2.262], "least_and_most_Bader_charge": [2.73, 2.73]}}, "within_2.9_Å_of_the_wall": {"O": {"least_and_most_Bader_charge": [-1.38, -1.35]}, "Hf": {"ions_by_number_of_neighbours": {"7": 4}, "shortest_mean_longest_bond_Å": [2.022, 2.147, 2.302], "least_and_most_Bader_charge": [2.73, 2.73]}}, "the_same_at_the_top_of_the_step": {"Hf": {"ions_by_number_of_neighbours": {"6": 1, "7": 4, "8": 1}, "shortest_mean_longest_bond_Å": [2.014, 2.159, 2.398], "least_and_most_Bader_charge": [2.72, 2.74]}, "O": {"least_and_most_Bader_charge": [-1.37, -1.35]}}}, "step": {"wall's_area_in_the_cell_Å2": 25.2, "images'_energies_meV": [0, 7, 25, 72, 156, 192, 150, 63, 24, 7, 0], "share_of_the_step's_dipole_by_formal_charges": [0.0, 0.0, 0.02, 0.11, 0.29, 0.5, 0.73, 0.9, 0.97, 0.98, 1.0], "furthest_move": "O, by 0.76 Å"}}, "in_r²SCAN": {"lattice_Å": {"a": 5.325, "b": 5.03, "c": 5.04}, "tensile_stress_GPa": {"a": 5.0, "b": 1.5, "c": 0.0}, "change_of_polarisation_as_the_wall_passes_by_Berry_phases_µC_per_cm2": 97.2}, "in_PBEsol": {"lattice_Å": {"a": 5.307, "b": 5.018, "c": 5.02}, "tensile_stress_GPa": {"a": 5.1, "b": 1.6, "c": 0.0}, "change_of_polarisation_as_the_wall_passes_by_Berry_phases_µC_per_cm2": 102.9}, "band_edges": {"about": "On the k-mesh, with the potentials lined up in the middles of the domains.", "r²SCAN+rVV10": {"gap_of_a_single_domain_eV": 4.978, "gap_of_the_cell_with_walls_eV": 4.87, "shifts_of_its_valence_and_conduction_edges_eV": [0.05, -0.06]}, "HSE06": {"gap_of_a_single_domain_eV": 6.105, "gap_of_the_cell_with_walls_eV": 6.035, "shifts_of_its_valence_and_conduction_edges_eV": [0.05, -0.02]}}, "structure_in_r²SCAN+rVV10": {"about": "The atoms within 5.5 Å of the plane where the domains were joined, in Å.", "cell": [[5.023, 0.0, 0.0], [0.0, 5.018, 0.0], [0.001, 0.0, 53.172]], "atoms": ["O 1.049 3.783 -5.440", "O 3.561 3.776 -5.192", "O 1.588 1.422 -4.733", "Hf -0.196 2.410 -4.162", "Hf 2.305 -0.237 -3.820", "O 1.055 3.426 -2.795", "O 3.574 3.395 -2.514", "O 1.477 0.834 -2.130", "O 4.063 0.759 -3.252", "Hf -0.166 -0.276 -1.503", "Hf 2.309 2.422 -1.158", "O 1.242 3.900 -0.141", "O 3.779 3.626 0.142", "O 1.312 1.445 0.514", "O 3.708 1.063 -0.514", "Hf 0.163 2.784 1.503", "Hf 2.711 0.086 1.159", "O 1.447 4.131 2.515", "O 3.966 4.100 2.795", "O 0.957 1.749 3.252", "O 3.543 1.674 2.130", "Hf 0.195 0.098 4.163", "Hf 2.716 2.745 3.821", "O 1.460 3.750 5.192", "O 3.972 3.743 5.441", "O 3.433 1.086 4.734"]}, "run_times": ["r²SCAN+rVV10 relaxation of the unit cell in our DFT code, with starts or steps proposed by the learned potential PET-MAD, and its Berry phases, 2 runs (12 atoms): 73 to 93 s each on 8 vCPUs (AMD EPYC).", "r²SCAN+rVV10 relaxations and elastic bands of a clean wall in our DFT code, with starts or steps proposed by the learned potential PET-MAD and a rough term for long-range fields (120 atoms): 2,931 s on 16 vCPUs (Intel Xeon).", "r²SCAN+rVV10 single points in our DFT code, with a search for lower electronic states (120 atoms): 661 s on 16 vCPUs (AMD EPYC).", "LDA relaxation of the unit cell in our DFT code, with starts or steps proposed by the learned potential PET-MAD, and its Berry phases, 2 runs (12 atoms): 55 to 76 s each on 8 vCPUs (AMD EPYC, Intel Xeon).", "LDA single points in our DFT code, with a search for lower electronic states (120 atoms): 848 s on 16 vCPUs (Intel Xeon).", "HSE06 relaxation of the unit cell in our DFT code, with starts or steps proposed by the learned potential PET-MAD, 2 runs (12 atoms): 63 to 88 s each on 8 vCPUs (AMD EPYC, Intel Xeon).", "HSE06 single points in our DFT code, with a search for lower electronic states (120 atoms): 10,169 s on 32 vCPUs (Intel Xeon).", "r²SCAN relaxation of the unit cell in our DFT code, with starts or steps proposed by the learned potential PET-MAD, and its Berry phases, 2 runs (12 atoms): 61 to 126 s each on 8 vCPUs (AMD EPYC, Intel Xeon).", "r²SCAN relaxations and elastic bands of a clean wall in our DFT code, with starts or steps proposed by the learned potential PET-MAD and a rough term for long-range fields (120 atoms): 4,820 s on 16 vCPUs (AMD EPYC).", "r²SCAN single points in our DFT code, with a search for lower electronic states (120 atoms): 1,321 s on 16 vCPUs (Intel Xeon).", "PBEsol relaxation of the unit cell in our DFT code, with starts or steps proposed by the learned potential PET-MAD, and its Berry phases, 2 runs (12 atoms): 63 to 94 s each on 8 vCPUs (AMD EPYC).", "PBEsol relaxations and elastic bands of a clean wall in our DFT code, with starts or steps proposed by the learned potential PET-MAD and a rough term for long-range fields (120 atoms): 3,377 s on 16 vCPUs (Intel Xeon).", "PBEsol single points in our DFT code, with a search for lower electronic states (120 atoms): 148 s on 16 vCPUs (AMD EPYC)."]}